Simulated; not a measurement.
{"formula": "BaSr2PbBr8", "space_group": "Pmmm", "property": "band gap", "method": {"name": "HSE06, without phonons or spin–orbit coupling, but for the values that name the coupling", "program": "dft", "known_error": "In our tests on ten halides of Tl or Pb, HSE06 without spin–orbit coupling missed the measured gap by 0.3 eV on average, either way."}, "notes": ["The change that spin–orbit coupling makes to the gap is from HSE06 made self-consistent with it.", "In our tests on five halides of Tl or Pb, HSE06's gap with the coupling was 0.4 to 1.0 eV narrower than the measured one.", "Coordinates of k are in the reciprocal axes of the conventional cell."], "structure": {"cell": {"a": 5.266, "b": 7.43, "c": 10.443}, "sites": [["Ba", "1a", 0, 0, 0], ["Sr", "2t", 0.5, 0.5, 0.2551], ["Pb", "1c", 0, 0, 0.5], ["Br", "2o", 0.5, 0.2605, 0], ["Br", "2p", 0.5, 0.2461, 0.5], ["Br", "4u", 0, 0.2549, 0.258]], "relaxed_in": "r²SCAN+rVV10", "starting_structure": "a calculated one from the Alexandria database"}, "values": {"band_gap_eV": 4.57, "gap_type": "indirect", "valence_top_at": "zone-boundary point k = (0.5, 0, 0)", "conduction_bottom_at": "zone-boundary point k = (0, 0.5, 0)", "least_direct_gap_eV": 4.66, "least_direct_gap_at": "zone-boundary point k = (0, 0.5, 0.5)", "band_gap_with_spin_orbit_eV": 3.76, "least_direct_gap_with_spin_orbit_eV": 3.85}, "ground_state": {"method": "r²SCAN+rVV10", "program": "dft", "energy_above_hull_meV_per_atom": 33, "band_gap_eV": 3.97, "band_gap_with_spin_orbit_eV": 3.16, "magnetic_order": "none"}, "notes_on_the_results": {"notes": ["The remaining notes are on the crystal's structure and ground state.", "The crystal's relaxation began in space group P2/m with 12 atoms in the primitive cell, and ended within 0.03 Å of the higher symmetry of space group Pmmm."]}, "run_times": {"this_property": ["HSE06 single point with band energies, 2 runs (12 atoms, 12 k-points): 12 s (bands at 3 k-points) and 13 s (bands at 5 k-points) on 16 vCPUs (Intel Xeon).", "HSE06+SOC single point with band energies (12 atoms, 12 k-points, bands at 3 k-points): 2.1 min on 16 vCPUs (Intel Xeon).", "Together these used 40 vCPU-minutes."]}}